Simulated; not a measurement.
{"formula": "BaCa2ZnS4", "space_group": "Cmcm", "property": "elastic stiffness", "method": {"name": "r²SCAN, from the stresses under strains of about 1% with the atoms relaxed, at 0 K", "program": "dft", "known_error": "In our tests of r²SCAN on semiconductors and insulators without moments, the bulk modulus was typically 6% from the measured one (167 crystals), and the shear modulus 4%, mostly too high (57)."}, "notes": ["The constants are the independent ones, in Voigt's notation, with x along a and y in the plane of a and b.", "The first three moduli are a polycrystal's, as Hill's means of Reuss's and Voigt's bounds, and they give the sound speeds and the Debye temperature. The hydrostatic bulk modulus is a single crystal's, in the limit of zero pressure. The minimum conductivity is Cahill's estimate of what vibrations alone would carry in the same solid fully disordered, at high temperature, and isn't the crystal's.", "An elastically stable crystal can still have unstable vibrations.", "The remaining notes are on the crystal's structure and ground state.", "The gap in r²SCAN is typically 20 to 30% too narrow, by our tests."], "structure": {"cell": {"a": 4.047, "b": 13.739, "c": 13.954}, "sites": [["Ba", "4c", 0, 0.1118, 0.25], ["Ca", "8f", 0, 0.3702, 0.0508], ["Zn", "4c", 0, 0.8383, 0.25], ["S", "4a", 0, 0, 0], ["S", "4c", 0, 0.4323, 0.25], ["S", "8f", 0, 0.2634, 0.6191]], "relaxed_in": "r²SCAN", "starting_structure": "a calculated one from the Alexandria database"}, "values": {"bulk_modulus_GPa": 54.7, "shear_modulus_GPa": 31.1, "young_modulus_GPa": 78.4, "poisson_ratio": 0.26, "elastically_stable": true, "elastic_constants_GPa": {"C11": 110, "C12": 39.3, "C13": 25.5, "C22": 96.4, "C23": 32.9, "C33": 92.9, "C44": 19.2, "C55": 32.0, "C66": 43.0}, "density_g_per_cm3": 3.52, "hydrostatic_bulk_modulus_GPa": 54.5, "bulk_modulus_bounds_GPa": [54.5, 55.0], "shear_modulus_bounds_GPa": [29.9, 32.3], "universal_anisotropy_index": 0.42, "bulk_over_shear_modulus": 1.76, "young_moduli_along_x_y_z_GPa": [92.3, 75.9, 80.1], "linear_compressibilities_along_x_y_z_per_TPa": [5.36, 5.71, 7.27], "longitudinal_sound_speed_km_per_s": 5.23, "transverse_sound_speed_km_per_s": 2.97, "mean_sound_speed_km_per_s": 3.3, "debye_temperature_K": 340, "minimum_lattice_thermal_conductivity_W_per_m_K": 0.74}, "ground_state": {"method": "r²SCAN", "program": "dft", "energy_above_hull_meV_per_atom": 27, "magnetic_order": "none"}, "run_times": {"this_property": ["r²SCAN relaxation in a fixed cell for the elastic constants, 7 runs (16 atoms, 80 k-points): from 12 s (2 steps) to 23 s (5 steps) on 16 vCPUs (AMD EPYC), summing to 2.2 min."]}}